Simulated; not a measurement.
{"material": "amorphous SiO₂/largely crystalline HfO₂ with an oxide layer of 75% Ag and 25% Ti", "family": "dipole layers between amorphous silica and largely crystalline hafnia", "design": {"dopant": "Ag", "codopant": "Ti", "share": 25}, "added_cations_1e14_per_cm2": {"Ag": 5.44, "Ti": 1.81}, "method": "Learned potentials made this structure. NEP89 quenched the two films, and PET-MAD relaxed them, and then, with every mass set to 25 u, melted the middle of the stack at 5000 K, held it at 3200 K for 4.5 ps, cooled it to 1400 K in 9 ps and then to 100 K, and relaxed it. r²SCAN at 500 eV (PAW, Γ point, dipole correction) then relaxed it for up to 12 steps, towards 0.12 eV/Å. Atoms tagged 0 stayed where the potentials put them, and those tagged 2 moved as one body. The undoped stacks' and crystalline oxides' values were calculated beforehand in the DFT code, with the same PAW files. A threshold shift is the vacuum step of a blank, which is the same stack with a layer of HfO₂, less this stack's.", "check_against_measurements": "This method missed its check: for six elements, differences between mean shifts were 0.32 V off, where 0.25 was allowed and predicting no change gives 0.44. That supports a large change's direction, and not its size. The other quantities are unchecked. No measured shift was compared for Ag. Measured with Ti alone, in other stacks: about +0.25 V for 1 nm of its oxide (Maeng et al., Applied Physics Letters 96, 082905, 2010).", "limits": "There is no silicon channel, gate metal or fixed charge, and the layer was put at the interface by hand. The potentials have no explicit long-range electrostatics. PET-MAD's energies favour large dipoles more than r²SCAN's do, so it probably exaggerates differences between layers. The slab's free faces can set its gap. The melt's height is fixed by an assumed volume for each oxide, which the added thickness mostly repeats.", "note": "This is one small glass. Its step scatters from glass to glass by 0.6 to 1.2 V, depending on the layer, so only the mean of many is a prediction. A state's shares are as the DFT code divides it among the atoms, and another division would give other shares.", "zero_of_the_shifts": "The blank only adds HfO₂ to HfO₂, which should shift nothing, yet its vacuum step lies 0.26 ± 0.05 V from that of the stack with no layer, for an unknown cause. So the zero of these shifts is unsure by about that much, and those from the blank were mostly more negative than the measured ones.", "threshold_shift_of_all_cells_V": {"mean": -0.882, "standard_error": 0.079, "cells": 122, "mean_from_the_stack_with_no_layer": -0.603}, "r2SCAN": {"vacuum_step_hafnia_less_silica_eV": -1.045, "slab_gap_eV": 2.32, "highest_filled_state_shares": {"O": 0.38, "Si": 0.01, "Hf": 0.02, "Ag": 0.59, "Ti": 0.01}, "lowest_empty_state_shares": {"O": 0.38, "Si": 0.05, "Hf": 0.01, "Ag": 0.54, "Ti": 0.02}, "threshold_shift_V": 0.046, "largest_force_left_eV_per_angstrom": 0.366, "dopants": {"Ag": {"effective_coordination_number": 2.78, "oxygen_bond_angstrom": 2.328, "share_of_its_oxygens_on_Si": 0.71, "share_of_its_oxygens_on_Hf": 0.43}, "Ti": {"effective_coordination_number": 4.75, "oxygen_bond_angstrom": 1.899, "share_of_its_oxygens_on_Si": 0.6, "share_of_its_oxygens_on_Hf": 0.5}}, "Si_O_Si_bridges": 40, "oxygens_on_one_Si": 15, "O_O_bonds": 0}, "structure_from_the_learned_potentials": {"cell_angstrom": [10.5, 10.5, 29.0], "elements": "O O Si Si Si Si O Si O O O Si O O O O O O O O Si Si Si Si O O O O O O O Si O O O O O O Si O Si O O O Si Si Si Si O O Si Si Si O O O Si O O O O O O Si Si Si O O O O O O Hf O O O Hf O Hf O O Hf Hf O Hf O O O O Hf O Hf Hf O O O O O O O O O O O O O O O O Hf O O Hf Hf O Hf O O O O Hf Hf Hf O Hf Hf Hf Hf O O O O O O Hf O O O O Hf Hf O O Hf Ag Ag Ag O O O Ag O O Ti Ti Ag O Ag O", "tags": "010000111110011101010010010000100010011011011011111011111011000100110000112111222221222122211122112221212111111212222112121212211211222112112121111111111111111", "positions_angstrom": [[1.488, 1.186, 7.195], [3.603, 0.785, 10.691], [5.208, 3.607, 6.539], [2.001, 6.512, 8.76], [0.108, 1.765, 7.889], [2.524, 10.424, 6.969], [10.338, 3.849, 11.485], [8.497, 1.257, 11.865], [3.744, 3.713, 12.602], [6.129, 4.665, 15.906], [7.878, 2.692, 12.184], [10.142, 4.735, 8.189], [2.964, 9.984, 8.488], [1.782, 7.818, 12.619], [7.815, 0.75, 10.469], [9.719, 8.971, 13.389], [0.076, 7.246, 5.395], [9.96, 7.854, 18.565], [6.92, 10.474, 6.408], [7.908, 0.212, 13.007], [5.449, 0.636, 6.741], [6.545, 5.991, 6.681], [5.936, 3.515, 14.744], [3.738, 6.014, 6.404], [5.057, 3.62, 8.155], [6.533, 4.107, 10.456], [7.717, 6.801, 5.925], [5.443, 2.107, 6.062], [2.614, 6.814, 5.571], [1.752, 9.341, 6.037], [2.157, 7.348, 10.118], [5.653, 4.68, 9.219], [9.348, 0.839, 7.38], [1.266, 7.563, 7.764], [5.57, 9.61, 10.202], [9.539, 5.99, 7.369], [3.376, 6.123, 7.989], [2.099, 5.336, 11.654], [9.531, 5.143, 10.997], [9.103, 8.836, 6.51], [1.44, 6.751, 11.449], [0.18, 1.851, 9.479], [10.342, 3.314, 7.409], [10.156, 1.363, 11.838], [7.142, 4.102, 11.971], [9.23, 7.217, 6.325], [3.113, 4.154, 11.217], [8.199, 9.045, 12.813], [4.182, 4.791, 10.128], [9.142, 4.72, 9.468], [0.514, 2.492, 10.941], [4.172, 0.146, 9.367], [2.368, 7.48, 14.18], [8.218, 5.318, 11.915], [2.663, 5.903, 14.254], [1.185, 8.002, 15.165], [9.447, 9.249, 17.909], [7.96, 9.428, 8.605], [2.082, 2.911, 10.788], [7.95, 8.797, 11.199], [6.523, 4.466, 6.113], [3.907, 4.44, 5.976], [3.986, 0.092, 6.222], [7.24, 9.756, 10.064], [1.427, 7.761, 6.147], [8.323, 10.082, 7.178], [6.286, 4.314, 13.326], [1.402, 3.002, 14.223], [5.176, 6.732, 6.214], [1.083, 5.178, 8.8], [6.45, 5.825, 8.331], [5.37, 0.556, 8.361], [7.898, 1.722, 19.481], [2.698, 4.144, 16.241], [7.66, 4.313, 21.782], [7.948, 9.071, 18.642], [6.023, 9.948, 18.034], [9.308, 5.778, 19.941], [7.661, 8.094, 23.161], [0.665, 6.847, 21.58], [4.16, 4.319, 21.792], [5.911, 5.43, 22.065], [4.159, 8.097, 23.167], [4.494, 3.297, 18.447], [5.911, 0.185, 22.074], [0.66, 4.318, 21.791], [9.41, 1.548, 23.554], [7.336, 3.491, 18.65], [2.409, 1.553, 23.561], [4.16, 2.849, 23.185], [5.911, 1.55, 23.552], [0.799, 6.706, 19.456], [7.676, 7.104, 19.409], [2.541, 5.549, 19.934], [2.411, 9.245, 23.598], [2.41, 3.997, 23.605], [6.243, 9.73, 16.094], [9.536, 0.847, 15.081], [9.407, 3.993, 23.603], [0.663, 9.572, 21.782], [4.153, 1.6, 21.598], [5.669, 8.206, 19.06], [2.409, 6.803, 23.545], [6.904, 2.253, 14.979], [7.659, 1.595, 21.596], [0.075, 10.408, 17.998], [9.678, 2.853, 19.319], [5.962, 5.762, 19.859], [2.316, 2.796, 19.739], [7.639, 0.582, 15.598], [9.597, 3.395, 16.444], [4.148, 6.848, 21.581], [2.474, 4.095, 18.181], [0.662, 8.095, 23.166], [5.912, 9.241, 23.593], [2.41, 0.191, 22.079], [7.66, 9.568, 21.775], [2.336, 7.959, 18.994], [7.694, 5.932, 17.813], [4.159, 9.572, 21.782], [4.04, 7.063, 19.468], [0.66, 2.848, 23.186], [3.956, 1.558, 19.485], [9.412, 6.798, 23.533], [0.708, 1.386, 19.368], [9.41, 5.429, 22.065], [2.41, 5.435, 22.07], [5.878, 4.711, 17.959], [5.991, 0.745, 19.854], [5.914, 3.995, 23.604], [9.158, 9.117, 16.297], [2.381, 0.303, 19.987], [5.909, 6.801, 23.532], [0.662, 1.6, 21.599], [7.66, 2.846, 23.182], [4.189, 5.948, 17.811], [9.376, 0.465, 20.055], [9.409, 9.238, 23.591], [0.673, 5.185, 18.136], [9.227, 4.376, 18.068], [9.412, 0.185, 22.075], [4.216, 0.278, 17.978], [7.659, 6.842, 21.578], [0.519, 2.089, 15.735], [6.747, 6.596, 14.874], [2.409, 9.598, 17.192], [2.477, 9.83, 11.855], [4.446, 2.92, 14.777], [1.368, 2.28, 17.579], [7.08, 8.294, 13.649], [4.254, 1.492, 12.792], [10.36, 6.528, 11.18], [1.376, 0.172, 15.345], [0.024, 9.495, 15.017], [2.869, 4.036, 14.447], [4.359, 7.491, 16.194], [3.718, 8.366, 14.302], [5.08, 9.006, 12.647], [7.552, 0.918, 17.609]]}, "structure_after_r2SCAN": {"cell_angstrom": [10.5, 10.5, 29.0], "elements": "O O Si Si Si Si O Si O O O Si O O O O O O O O Si Si Si Si O O O O O O O Si O O O O O O Si O Si O O O Si Si Si Si O O Si Si Si O O O Si O O O O O O Si Si Si O O O O O O Hf O O O Hf O Hf O O Hf Hf O Hf O O O O Hf O Hf Hf O O O O O O O O O O O O O O O O Hf O O Hf Hf O Hf O O O O Hf Hf Hf O Hf Hf Hf Hf O O O O O O Hf O O O O Hf Hf O O Hf Ag Ag Ag O O O Ag O O Ti Ti Ag O Ag O", "tags": "010000111110011101010010010000100010011011011011111011111011000100110000112111222221222122211122112221212111111212222112121212211211222112112121111111111111111", "positions_angstrom": [[1.488, 1.186, 7.195], [3.659, 0.758, 10.709], [5.208, 3.607, 6.539], [2.001, 6.512, 8.76], [0.108, 1.765, 7.889], [2.524, 10.424, 6.969], [10.435, 3.839, 11.452], [8.662, 1.201, 11.827], [3.966, 3.668, 12.431], [6.401, 4.444, 15.757], [8.027, 2.634, 12.093], [10.142, 4.735, 8.189], [2.964, 9.984, 8.488], [1.956, 7.75, 12.65], [7.934, 0.694, 10.466], [9.991, 8.945, 13.187], [0.076, 7.246, 5.395], [10.369, 7.453, 17.998], [6.92, 10.474, 6.408], [8.131, 0.117, 12.976], [5.449, 0.636, 6.741], [6.545, 5.991, 6.681], [6.106, 3.305, 14.62], [3.738, 6.014, 6.404], [5.057, 3.62, 8.155], [6.558, 4.043, 10.408], [7.717, 6.801, 5.925], [5.443, 2.107, 6.062], [2.614, 6.814, 5.571], [1.752, 9.341, 6.037], [2.207, 7.31, 10.124], [5.653, 4.68, 9.219], [9.348, 0.839, 7.38], [1.266, 7.563, 7.764], [5.661, 9.589, 10.24], [9.539, 5.99, 7.369], [3.376, 6.123, 7.989], [2.209, 5.306, 11.708], [9.615, 5.134, 10.998], [9.103, 8.836, 6.51], [1.547, 6.732, 11.486], [0.213, 1.853, 9.474], [10.342, 3.314, 7.409], [10.313, 1.333, 11.828], [7.242, 4.019, 11.884], [9.23, 7.217, 6.325], [3.195, 4.156, 11.137], [8.424, 8.936, 12.719], [4.227, 4.884, 10.087], [9.168, 4.731, 9.48], [0.625, 2.492, 10.918], [4.172, 0.146, 9.367], [2.639, 7.463, 14.141], [8.279, 5.269, 11.885], [2.893, 5.878, 14.339], [1.549, 8.134, 15.17], [9.77, 8.875, 17.536], [7.96, 9.428, 8.605], [2.177, 2.934, 10.674], [8.084, 8.727, 11.128], [6.523, 4.466, 6.113], [3.907, 4.44, 5.976], [3.986, 0.092, 6.222], [7.312, 9.723, 10.073], [1.427, 7.761, 6.147], [8.323, 10.082, 7.178], [6.405, 4.161, 13.242], [1.59, 3.025, 13.683], [5.176, 6.732, 6.214], [1.083, 5.178, 8.8], [6.45, 5.825, 8.331], [5.37, 0.556, 8.361], [8.196, 1.459, 19.23], [2.499, 3.673, 15.921], [7.942, 4.048, 21.516], [8.315, 8.696, 18.368], [6.339, 9.65, 17.826], [9.584, 5.56, 19.67], [7.943, 7.829, 22.895], [0.947, 6.582, 21.314], [4.442, 4.054, 21.526], [6.193, 5.164, 21.8], [4.441, 7.832, 22.901], [4.749, 2.944, 18.117], [6.193, -0.08, 21.808], [0.943, 4.053, 21.526], [9.692, 1.283, 23.288], [7.624, 3.214, 18.414], [2.692, 1.288, 23.296], [4.442, 2.584, 22.919], [6.193, 1.285, 23.286], [1.081, 6.445, 19.173], [7.893, 6.803, 19.156], [2.817, 5.256, 19.683], [2.693, 8.98, 23.332], [2.692, 3.732, 23.339], [6.512, 9.486, 15.898], [9.862, 0.799, 15.097], [9.689, 3.728, 23.337], [0.945, 9.307, 21.516], [4.435, 1.335, 21.333], [5.961, 7.866, 18.777], [2.691, 6.538, 23.279], [7.028, 1.999, 14.841], [7.941, 1.33, 21.33], [0.416, 10.007, 17.728], [9.969, 2.547, 18.969], [6.216, 5.452, 19.612], [2.585, 2.499, 19.447], [7.908, 0.329, 15.387], [9.942, 3.412, 16.099], [4.43, 6.583, 21.315], [2.74, 3.767, 17.916], [0.944, 7.83, 22.9], [6.195, 8.976, 23.327], [2.693, -0.074, 21.813], [7.943, 9.303, 21.509], [2.641, 7.689, 18.821], [7.943, 5.651, 17.567], [4.441, 9.307, 21.516], [4.293, 6.732, 19.202], [0.942, 2.583, 22.92], [4.232, 1.242, 19.215], [9.694, 6.533, 23.268], [0.974, 1.038, 19.064], [9.692, 5.164, 21.8], [2.692, 5.17, 21.804], [6.134, 4.39, 17.766], [6.269, 0.44, 19.61], [6.196, 3.73, 23.338], [9.361, 8.994, 15.955], [2.663, 0.018, 19.724], [6.191, 6.536, 23.266], [0.944, 1.335, 21.333], [7.942, 2.581, 22.916], [4.374, 5.557, 17.554], [9.661, 0.177, 19.779], [9.691, 8.973, 23.326], [0.974, 4.862, 17.954], [9.512, 4.156, 17.828], [9.694, -0.08, 21.809], [4.506, -0.072, 17.737], [7.941, 6.577, 21.312], [0.9, 2.199, 15.411], [7.18, 6.379, 14.758], [2.778, 9.34, 16.823], [2.406, 10.314, 12.501], [4.571, 2.834, 14.645], [1.631, 1.882, 17.3], [7.39, 8.15, 13.604], [4.604, 1.454, 12.672], [10.458, 6.499, 11.234], [1.679, 0.271, 14.603], [0.317, 9.568, 14.74], [3.024, 3.994, 14.159], [4.807, 7.251, 15.998], [4.04, 8.27, 14.173], [5.163, 8.985, 12.443], [7.832, 0.632, 17.407]]}, "run_times": ["melt and quench of 2 cells with the learned potential PET-MAD, 64 runs (159 atoms): 2,038 to 5,096 s each on 4 vCPUs (AMD EPYC, Intel Xeon).", "r²SCAN relaxation, 122 runs (159 atoms): 91 to 1,051 s each on 16 vCPUs (AMD EPYC, Intel Xeon).", "HSE06 single point, 4 runs (159 atoms): 439 to 852 s each on 16 vCPUs (AMD EPYC, Intel Xeon)."]}